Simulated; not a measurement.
{"formula": "NaCuPaS3", "space_group": "Cmcm", "property": "magnetic ground state among collinear orders", "method": {"name": "r²SCAN", "program": "dft", "known_error": "On compounds of Ce, Yb and the actinides in our tests, it told rightly whether a magnet has a net moment or is an antiferromagnet in 29 of 41, and gave moments to 30 of 43 that have no magnetic order. Its competing phases and elements may have used any of our builds. Put on one zero, their energies agreed within 0.13 meV per atom in nine of ten, but about one magnetic run in fifty ended in another state."}, "notes": ["The moments are spins alone, and a site's is that within a sphere whose radius is about 0.4 of its atom's shortest bond.", "The values with spin–orbit coupling rest on a further run, with no atom moved and the spins started along c. All the others leave it out.", "Few compounds of Pa have been made, so a missing competing phase is likelier than usual.", "A partly filled 5f shell has several states in r²SCAN, and a calculation can end in one that is up to 0.1 eV per atom above the lowest, with another gap and another ranking of the magnetic orders.", "The moments on protactinium are the spins alone, without the orbital moment, which opposes the spin and is usually as large or larger. The real moments on protactinium, and their order, may be quite different, or they may vanish.", "The fillings of the 5f orbitals in these states weren't compared, so some of the difference between them may not be a coupling of the spins.", "r²SCAN puts the filled 5f levels of protactinium too high and the empty ones too low, so the real gap may be much wider than r²SCAN's.", "With spin–orbit coupling a gap in r²SCAN is usually too narrow, so it needn't be nearer the real one than the gap without."], "caution": "Some of these results are doubtful; see the notes after them.", "structure": {"cell": {"a": 3.972, "b": 12.787, "c": 10.443}, "sites": [["Na", "4c", 0, 0.2506, 0.25], ["Cu", "4c", 0, 0.527, 0.25], ["Pa", "4a", 0, 0, 0], ["S", "4c", 0, 0.9238, 0.25], ["S", "8f", 0, 0.3658, 0.5738]], "relaxed_in": "r²SCAN", "starting_structure": "a calculated one from the Open Quantum Materials Database"}, "values": {"magnetic_order": "antiferromagnetic", "kind_of_order_is_decided_in_this_method": true, "net_moment_μB_per_formula_unit": 0.0, "site_moments_μB": {"Pa": [0.93, -0.93]}, "with_spin_orbit": {"sizes_of_spin_moments_μB": {"Pa": 0.84}}, "without_it_on_the_same_k_points": {"sizes_of_spin_moments_μB": {"Pa": 0.93}}, "list_of_orders": [{"order": "the ground state's order (spins opposed in all of the Pa–Pa pairs at 3.86 Å, all at 5.21 Å and half at 6.75 Å)", "energy_meV_per_magnetic_atom": -20}, {"order": "spins opposed in all of the Pa–Pa pairs at 3.86 Å, half at 5.21 Å and half at 6.75 Å", "energy_meV_per_magnetic_atom": -19.6}, {"order": "spins opposed in all of the Pa–Pa pairs at 3.86 Å, none at 5.21 Å and half at 6.75 Å", "energy_meV_per_magnetic_atom": -18.5}, {"order": "parallel spins", "energy_meV_per_magnetic_atom": 0}]}, "ground_state": {"method": "r²SCAN", "program": "dft", "energy_above_hull_meV_per_atom": 14}, "notes_on_the_results": {"notes": ["By their coarse meshes of k-points, the list's energies can be several meV off.", "Spins are opposed in all of the Pa–Pa pairs at 3.97 Å and in all at 5.22 Å. The spins form alternating (112) layers, 3.1 Å apart.", "This is the lowest state found from ten collinear starts. The list's distances and energies, per Pa, are from rougher runs with fewer k-points, on the structure relaxed from parallel spins. With the two compared states relaxed and with the full k-points, this state lies 57 meV per Pa below parallel spins. The list leaves out further states, from +1.5 up. In the list, the state at 0 is a metal.", "This order ends lower than in the list, after a relaxation that strains the crystal by up to 2.9%."]}}